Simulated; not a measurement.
{"material": "amorphous Hf₅₇Ta₃₇Zr₆ oxide", "nominal_atomic_percent": {"Hf": 17.9, "O": 68.6, "Ta": 11.62, "Zr": 1.88}, "how_its_cells_were_made": "The learned potential PET-MAD-S 1.6 cooled 6 melts of about 102 atoms (starting temperature 4400 to 4500 K) at 97 to 99 K/ps, with its pressure corrected to DFT's, to 45% of their starting temperature, and then to 300 K in a few ps. VASP, in r²SCAN+rVV10 without spin, then relaxed each glass's atoms and volume at 0 K. Springs kept the hot anions from pairing. So fast a quench leaves more disorder than a real glass has, and the composition may really crystallise or unmix.", "cell": "Number 3 of 6. One cell's values scatter about the glass's.", "atoms_in_the_cell": {"Hf": 18, "O": 70, "Ta": 12, "Zr": 2}, "structure": {"method": "A learned potential's quench, last relaxed in r²SCAN+rVV10 by our DFT code.", "cubic_cell_side_angstrom": 11.182, "positions_angstrom": {"Hf": [[9.09, 7.26, 9.75], [0.81, 7.64, 1.69], [7.57, 9.5, 3.78], [10.94, 1.41, 6.49], [5.11, 10.81, 8.81], [4.58, 11.0, 3.48], [10.97, 9.85, 8.45], [11.08, 1.26, 10.82], [7.31, 0.97, 0.96], [10.62, 4.99, 0.35], [2.56, 9.43, 10.06], [2.96, 5.15, 0.79], [3.75, 1.76, 6.58], [4.47, 7.94, 2.3], [1.6, 10.62, 2.34], [10.24, 2.02, 2.74], [2.6, 2.04, 9.56], [3.93, 2.1, 1.2]], "O": [[11.15, 9.28, 2.57], [8.58, 8.21, 0.42], [3.05, 8.53, 5.83], [8.97, 0.96, 10.81], [0.7, 2.4, 9.46], [3.81, 3.34, 10.57], [3.65, 3.8, 2.03], [1.76, 0.91, 7.03], [5.24, 7.09, 7.32], [8.38, 1.62, 2.42], [2.86, 3.25, 7.83], [7.34, 2.34, 8.98], [8.37, 6.87, 7.89], [6.8, 7.73, 9.94], [1.24, 4.75, 4.64], [4.47, 6.16, 0.01], [3.0, 0.87, 2.57], [9.89, 3.96, 3.38], [5.63, 9.27, 3.44], [3.93, 10.83, 7.27], [2.74, 6.95, 1.83], [5.75, 4.91, 9.11], [10.04, 8.09, 5.9], [4.51, 8.97, 9.26], [10.88, 1.49, 4.52], [9.38, 10.29, 4.31], [2.08, 1.67, 0.3], [4.79, 6.86, 4.0], [1.86, 9.49, 8.09], [0.95, 5.26, 1.94], [0.12, 10.25, 6.4], [10.33, 5.48, 9.53], [6.69, 10.79, 10.33], [10.55, 3.03, 0.82], [3.29, 5.54, 6.06], [7.48, 5.1, 2.64], [7.34, 8.6, 5.63], [1.29, 5.66, 7.59], [10.37, 0.63, 8.51], [3.53, 0.24, 5.1], [10.06, 6.3, 2.04], [6.72, 0.09, 7.54], [7.45, 10.2, 1.67], [4.89, 9.18, 0.63], [2.86, 2.92, 5.31], [4.71, 1.78, 8.65], [9.01, 9.59, 9.04], [1.36, 10.22, 4.42], [10.91, 7.83, 8.77], [0.45, 7.34, 3.93], [7.18, 5.67, 5.45], [1.43, 4.97, 10.58], [0.2, 3.29, 6.68], [8.45, 7.78, 3.32], [3.3, 9.51, 2.88], [5.63, 2.32, 6.22], [0.08, 0.64, 1.68], [8.61, 5.7, 0.07], [8.85, 1.22, 6.74], [0.7, 10.56, 10.12], [0.03, 7.14, 11.15], [6.41, 7.5, 1.55], [6.6, 0.14, 4.55], [7.81, 2.82, 4.9], [3.47, 0.09, 10.0], [9.58, 5.72, 5.01], [6.07, 2.49, 0.19], [5.47, 0.91, 2.0], [1.84, 9.25, 0.8], [2.53, 7.35, 9.68]], "Ta": [[8.38, 7.13, 6.08], [8.14, 4.53, 4.3], [2.28, 10.26, 6.29], [7.11, 1.27, 5.94], [10.85, 9.2, 4.56], [11.13, 5.51, 3.67], [6.71, 9.08, 0.2], [5.78, 3.12, 9.58], [8.15, 6.7, 1.7], [0.93, 6.35, 9.23], [4.22, 7.04, 5.77], [1.88, 4.14, 6.4]], "Zr": [[8.39, 0.44, 8.85], [5.03, 6.88, 9.38]]}}, "density": {"method": "The volume that VASP's r²SCAN+rVV10 gave after the learned potential's quench.", "known_error": "It was 4% from the measured density (root mean square) in 45 oxide glasses and dense films.", "g_per_cm3": 7.94}, "thermal_conductivity": {"method": "Calculated by the harmonic theory of Allen and Feldman, in r²SCAN+rVV10 without spin, by our plane-wave PAW DFT code. That relaxed the cell's atoms again at its volume, to 0.003 eV/Å, and found its force constants by perturbation theory, at 500 eV and Γ. They were interpolated to 4×4×4 wavevectors, with the long-ranged forces of the Born charges. A mode's diffusivity sums its couplings to the others by the heat flux, and we gave that sum's delta function a Gaussian's standard deviation of 1.1 meV, which is four spacings of the lower half of the modes. The modes have Bose–Einstein statistics, and the structure is frozen at every temperature. Anharmonicity, the long free paths of sound waves, any electrons' heat and a film's interfaces are left out.", "known_error": "It usually reads low, and it failed its check on films. For about 55 bulk oxide glasses at room temperature, it gave a median 0.8 of the measured value, and 0.65 to 1.1 for eight in ten. About a quarter of those were measured as diffusivities, which we multiplied by our own heat capacities. For 19 oxide and nitride films the median was 0.8 too, but that range was 0.5 to 1.6, and it predicted the changes between one laboratory's films no better than assuming none. In–Zn and In–Ga–Zn oxides read 0.45 to 0.75, and no oxide of Hf or Zr could be checked. Other temperatures are nearly unchecked, and the cold values can be much lower still, as Si₃N₄'s was at 100 K.", "at_300_k_w_per_m_k": 0.68, "along_x_y_and_z_at_300_k_w_per_m_k": [0.696, 0.672, 0.672], "by_temperature_w_per_m_k": {"100 K": 0.346, "150 K": 0.466, "200 K": 0.559, "250 K": 0.628, "300 K": 0.68, "400 K": 0.747, "500 K": 0.786, "600 K": 0.81}}, "dielectric_response": {"method": "Perturbation theory in r²SCAN+rVV10 by our DFT code, on a shifted 2×2×2 mesh, with the ions' part from the harmonic modes at Γ. One soft mode can dominate that part in a cell.", "known_error": "These weren't themselves checked against measurements. In 356 oxide cells both constants were a median 2% above those of a method in VASP, whose static constant erred by about 25% against measured oxides. That one was 1.6 to 1.8 times too high for five of nine films with much La or Zr, and only 0.4 to 0.6 of the four highest measured constants, those of Nb₂O₅, SrTa₂O₆, LaLuO₃ and a bismuth borate.", "electronic_dielectric_constant": 4.09, "static_dielectric_constant": 15.9, "mean_born_charges_e": {"Hf": 4.95, "O": -2.41, "Ta": 5.75, "Zr": 5.42}}, "run_times": ["r²SCAN+rVV10 relaxation, perturbation theory with a field and Allen–Feldman sums in our DFT code (102 atoms): 890 s on 16 vCPUs (AMD EPYC)."]}